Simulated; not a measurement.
{"property": "segregation of a dopant, solute or vacancy to a planar fault", "host": "Ir", "host_structure": "fcc", "fault": "intrinsic stacking fault on (1 1 1)", "guest": "Sn on a site of Ir", "series": ["Guests on sites of Ir at the intrinsic stacking fault on (1 1 1) in fcc Ir"], "definition": "A segregation energy is that of the cell with the guest at a site, less that with it at the reference, 12.2 Å from the fault's middle. A negative one means that the fault binds the guest.", "method": "r²SCAN, with plane waves and PAW, in a fixed periodic cell of 132 sites, in which the faults lie 24 Å apart and the guest 9.4 Å from its images. The learned potential PET-MAD, which knows no charge, relaxed 15 starts, with the guest or its neighbours pushed off each site. r²SCAN relaxed every atom, from each ideal site, keeping each start's symmetry. The plane waves faded out smoothly about a cutoff of 570 eV, with Gaussian smearing of 0.2 eV, and energies are taken to zero width. It was relaxed on 4×4×1 k-points, and its energy is on 7×7×2. The DFT code's search for lower electronic states ran on each final structure, on the coarser mesh, and included magnetic ones. PBEsol and RPBE repeated the main sites as single points on r²SCAN's structures, at 330 and 330 eV. The structures were scaled by 0.996 for PBEsol and 1.011 for RPBE, which brings the pure host to that functional's own volume. There is no spin–orbit coupling, and no vibration or temperature. Neighbours are listed out to 3.32 Å, or to 1.22 times the nearest one's distance if that is more.", "known_errors": "No segregation energy has been checked directly. The changes that they imply in an intrinsic fault's energy missed their check against four measured alloys of Cu and Ag, with 5 to 10% of solute: all fell, as measured, but the median error was 75% (8 mJ/m²), and the three of Cu fell too far. Wider or longer cells, or denser k-meshes, moved the energies of ten substitutional solutes in nonmagnetic elemental metals by 0.005 eV (5%) on average, and at most by 0.02. Larger cells weren't tried in compounds. A search with three times the starts and no symmetry changed one of 13 cases drawn at random, none of them an interstitial, by over 0.01 eV. That was Ni in TiN, by 0.06, which can leave its site in several directions. A metal's expansion is an estimate, corrected by the finer mesh's stress and a guessed stiffness, and can differ by 0.05 Å from its relaxed structure's.", "segregation_energy_on_the_site_nearest_the_fault's_middle_eV": {"r2SCAN": -0.294, "PBEsol": -0.275, "RPBE": -0.259}, "agreement": "The methods agree on the sign. They span 0.035, or 13% of their mean size.", "sites": [{"height_ang": -1.12, "segregation_energy_eV": {"r2SCAN": -0.294, "PBEsol": -0.275, "RPBE": -0.259}, "r2SCAN": {"without_the_guest": {"stacking": "hexagonal", "neighbours_ang": "9 Ir at 2.718, 3 Ir at 2.741", "bader_charge_e": -0.02}, "neighbours_ang": "9 Ir at 2.761, 3 Ir at 2.776", "move_off_the_site_ang": 0.03, "bader_charge_e": 1.19, "segregation_on_the_coarser_mesh_eV": -0.281}}, {"height_ang": -3.34, "segregation_energy_eV": {"r2SCAN": -0.099, "PBEsol": -0.078, "RPBE": -0.076}, "r2SCAN": {"without_the_guest": {"stacking": "cubic", "neighbours_ang": "6 Ir at 2.715, 6 Ir at 2.719", "bader_charge_e": 0.02}, "neighbours_ang": "6 Ir at 2.750, 3 Ir at 2.760, 3 Ir at 2.771", "move_off_the_site_ang": 0.01, "bader_charge_e": 1.22, "segregation_on_the_coarser_mesh_eV": -0.061}}, {"height_ang": -5.55, "segregation_energy_eV": {"r2SCAN": 0.05}, "r2SCAN": {"without_the_guest": {"stacking": "cubic", "neighbours_ang": "3 Ir at 2.713, 9 Ir at 2.720", "bader_charge_e": 0.0}, "neighbours_ang": "6 Ir at 2.754, 6 Ir at 2.767", "move_off_the_site_ang": 0.01, "bader_charge_e": 1.19, "segregation_on_the_coarser_mesh_eV": 0.072}}, {"height_ang": -10.0, "segregation_energy_eV": {"r2SCAN": -0.01}, "r2SCAN": {"without_the_guest": {"stacking": "cubic", "neighbours_ang": "12 Ir at 2.719", "bader_charge_e": 0.0}, "neighbours_ang": "6 Ir at 2.753, 6 Ir at 2.767", "move_off_the_site_ang": 0.0, "bader_charge_e": 1.2, "segregation_on_the_coarser_mesh_eV": -0.008}}, {"height_ang": -12.22, "role": "the reference", "stands_at_eV": 0.0, "r2SCAN": {"without_the_guest": {"stacking": "cubic", "neighbours_ang": "12 Ir at 2.719", "bader_charge_e": 0.0}, "neighbours_ang": "6 Ir at 2.753, 6 Ir at 2.767", "move_off_the_site_ang": 0.0, "bader_charge_e": 1.2}}], "change_in_the_fault's_energy_for_each_percent_of_those_sites_mJ_per_m2": {"about": "It's an estimate for dilute guests spread at random, with no segregation. One part sums the energies on the 6 atomic planes of Ir nearest the fault, and is uncertain by about 1.5, from the reference alone. The other is from the clean fault's energies in the DFT code under biaxial strains of ±2%, as each per cent changes the lattice by +0.113%, taken as alike along all axes.", "r2SCAN": -19.0, "its_parts": {"from_the_sites": -17.1, "from_the_lattice": -1.9}}, "relaxation_volume_at_the_reference_from_the_cell's_pressure_r2SCAN_ang3": 4.8, "clean_fault_r2SCAN": {"energy_mJ_per_m2": 437, "expansion_along_the_normal_ang": 0.01, "volume_for_each_site_ang3": 14.22}, "perfect_crystal_r2SCAN": {"space_group": "Fm-3m (225)", "unstrained_cell_to_which_the_indices_refer": {"a_ang": 3.845, "b_ang": 3.845, "c_ang": 3.845, "alpha": 90.0, "beta": 90.0, "gamma": 90.0}, "bulk_modulus_at_fixed_shape_and_sites_GPa": 377}, "structures_r2SCAN": {"about": "The atoms are those nearest the guest, in Å from it, with z along the fault's normal.", "cell_ang": [[8.157, -4.709, 0.0], [0.0, 9.419, 0.0], [0.0, 0.0, 24.431]], "at_a_height_of_-1.12_ang": ["Sn 0.000 0.000 0.000", "Ir 1.397 0.807 2.239", "Ir 0.000 -1.613 2.239", "Ir -1.397 0.807 2.239", "Ir 1.372 2.396 -0.033", "Ir 2.760 -0.010 -0.033", "Ir -1.389 -2.386 -0.033", "Ir 1.389 -2.386 -0.033", "Ir -2.760 -0.010 -0.033", "Ir -1.372 2.396 -0.033", "Ir 1.377 0.795 -2.275", "Ir 0.000 -1.590 -2.275", "Ir -1.377 0.795 -2.275", "Ir -2.714 -1.567 2.221", "Ir 2.714 -1.567 2.221", "Ir 0.000 3.133 2.221", "Ir -2.713 -1.566 -2.249", "Ir 2.713 -1.566 -2.249", "Ir 0.000 3.133 -2.249", "Ir 0.000 0.000 4.425", "Ir 4.073 2.352 -0.032", "Ir 0.000 -4.703 -0.032", "Ir -4.073 2.352 -0.032", "Ir 1.364 -3.925 2.224", "Ir -2.717 3.143 2.224", "Ir 1.357 -3.927 -2.256", "Ir -2.722 3.139 -2.256", "Ir -1.360 -0.785 -4.467", "Ir 0.000 1.570 -4.467", "Ir 1.360 -0.785 -4.467"], "at_the_reference": ["Sn 0.000 0.000 0.000", "Ir 1.377 2.385 0.000", "Ir 2.753 0.000 0.000", "Ir -1.377 -2.385 0.000", "Ir 1.377 -2.385 0.000", "Ir -2.753 0.000 0.000", "Ir -1.377 2.385 0.000", "Ir 1.380 0.796 -2.262", "Ir -1.380 -0.796 2.262", "Ir 1.380 -0.796 2.262", "Ir 0.000 -1.593 -2.262", "Ir 0.000 1.593 2.262", "Ir -1.380 0.796 -2.262", "Ir 2.714 1.567 2.220", "Ir -2.714 -1.567 -2.220", "Ir 0.000 -3.134 2.220", "Ir 2.714 -1.567 -2.220", "Ir -2.714 1.567 2.220", "Ir 0.000 3.134 -2.220", "Ir 4.078 2.355 0.000", "Ir 0.000 4.709 0.000", "Ir 4.078 -2.355 0.000", "Ir 2.723 -3.140 2.227", "Ir 1.358 -3.928 -2.227", "Ir -1.358 3.928 2.227", "Ir -2.723 3.140 -2.227", "Ir 1.361 0.786 4.451", "Ir -1.361 -0.786 -4.451", "Ir 0.000 -1.571 4.451", "Ir 1.361 -0.786 -4.451"]}, "run_times": ["r²SCAN relaxation of the perfect crystal, in the DFT code (1 atoms): 14 s on 8 vCPUs (AMD EPYC).", "r²SCAN relaxation of a fault, with single points of it and of the perfect crystal, in the DFT code, in which at least one calculation stopped for want of memory (11 atoms): 489 s on 16 vCPUs (AMD EPYC).", "a search of a guest's sites and forms on the learned potential PET-MAD (132 atoms): 100 s on 16 vCPUs (AMD EPYC).", "r²SCAN runs of the wide cell without a guest, in the DFT code, 2 runs (132 atoms): 103 to 470 s each on 16 vCPUs (AMD EPYC).", "r²SCAN relaxation and single point of a guest at one site, in the DFT code, 5 runs (132 atoms): 2,053 to 3,227 s each on 16 vCPUs (AMD EPYC, Intel Xeon).", "PBEsol search for the perfect crystal's volume, in the DFT code (1 atoms): 5 s on 8 vCPUs (AMD EPYC).", "PBEsol single points on r²SCAN's structures, in the DFT code, 3 runs (132 atoms): 330 to 830 s each on 16 vCPUs (AMD EPYC).", "RPBE search for the perfect crystal's volume, in the DFT code (1 atoms): 4 s on 8 vCPUs (AMD EPYC).", "RPBE single points on r²SCAN's structures, in the DFT code, 3 runs (132 atoms): 323 to 644 s each on 16 vCPUs (AMD EPYC)."]}